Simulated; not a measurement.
{"material": "amorphous As₃₆In₇Se₅₇", "family": "selector and phase-change alloys", "design": {"base": "Se", "second": "As", "second_percent": 36, "third": "In", "third_percent": 7, "fourth": null, "fourth_percent": 0}, "nominal_atomic_percent": {"As": 36.0, "In": 7.0, "Se": 57.0}, "method": "A learned potential (a NEP) cooled 6 melts of about 100 atoms (starting temperature 1200 K) at 0.7 K/ps, under 0.3 GPa, and another, PET-MAD, annealed them. r²SCAN+rVV10 then relaxed each glass's atoms and volume at 0 K. The melts were cooled under a load, which was chosen to bring six trial glasses near their measured densities. So fast a quench leaves more disorder than a real glass has, and the composition may really crystallise or unmix. VASP then calculated the cells in r²SCAN+rVV10 at one k-point, without spin. A cell counts as relaxed if no force is over 0.15 eV/Å. A learned potential proposes how the ions follow a strain or a field, and directions in which it slides are pinned. That can leave one cell's modulus a fifth too high. The moduli are Voigt's averages, an upper bound. Neighbours are counted within 0.4 Å of the sum of their covalent radii but not across four-membered rings, and their means are over the atoms. The mean bond length averages each kind of bond's median. The formation energy is from the elements' crystals and molecules, whose runs had their own cutoff and k-meshes, with no correction. The electrons' responses are plain r²SCAN's. The spectrum is of independent electrons on a finer mesh, with the empty bands raised by HSE06's shift. Tauc's line is fitted where α is 100,000 to 400,000 per cm. The index is at 1550 nm, from that spectrum alone. The index leaves out the defects' absorption, below the Tauc gap or under 0.25 eV in r²SCAN. A nearly gapless cell's index can be a fifth from the others'.", "check_against_measurements": {"summary": "Against measurements on chalcogenide films and glasses, this method's mean error, and its root-mean-square error in a change, were: density 3% low and 4% (32 cases, and 1 with no value); Young's modulus 14% low and 20% (32 cases); index 7% high and 11% (18 cases); dielectric constant κ 4% high and 24% (8 cases, and 2 with no value); Tauc gap 22% low and 29% (27 cases). Over amorphous materials of all sorts, they were 1% high and 2% for 50 bond lengths, and 1% high and 13% for 53 coordination numbers. Between like materials the Tauc gap did no better than predicting no change. There were too few cases to judge dielectric constant κ. No formation energy or thermal conductivity was compared.", "properties": {"density": {"bar": "met", "least_change_taken_as_resolved": "10%"}, "Young's modulus": {"bar": "missed, with an error in a change of 20%, against a bar of 13% and 44% for predicting no change", "least_change_taken_as_resolved": "22%"}, "refractive index": {"bar": "missed, with an error in a change of 11%, against a bar of 3.5% and 22% for predicting no change", "least_change_taken_as_resolved": "13%"}, "mean bond length": {"bar": "missed, with an error in a change of 2.7% among films, against a bar of 2% and 22% for predicting no change", "least_change_taken_as_resolved": "4%"}, "mean coordination number": {"bar": "missed, with an error in a change of 13% (15% among films), against a bar of 10% and 69% for predicting no change", "least_change_taken_as_resolved": "17%"}}, "failed": {"Tauc gap, between like materials": "an error in a change of 29%, against a bar of 9% and 24% for predicting no change"}}, "remarks": ["Tauc's line is fitted to the cells' mean r²SCAN spectrum of independent electrons, raised by that much, where α is 100,000 to 400,000 cm⁻¹."], "density_g_per_cm3": {"mean": 4.634, "standard_error": 0.033, "cells": 6}, "youngs_modulus_gpa": {"mean": 17.863, "standard_error": 0.843, "cells": 6}, "refractive_index": {"mean": 2.874, "standard_error": 0.02, "cells": 4}, "static_dielectric_constant": {"mean": 12.655, "standard_error": 0.217, "cells": 4}, "tauc_gap_ev": {"mean": 1.503, "standard_error": 0.039, "cells": 4}, "mean_coordination": {"mean": 2.62, "standard_error": 0.008, "cells": 6}, "mean_bond_length_angstrom": {"mean": 2.484, "standard_error": 0.003, "cells": 6}, "formation_energy_ev_per_atom": {"mean": -0.122, "standard_error": 0.003, "cells": 6}, "reuss_lower_bound_on_youngs_modulus_gpa": 16.213, "neighbours": {"As": {"As": {"number": 0.481, "median_distance_angstrom": 2.523}, "Se": {"number": 2.532, "median_distance_angstrom": 2.426}}, "In": {"As": {"number": 0.024, "median_distance_angstrom": 2.901}, "Se": {"number": 4.31, "median_distance_angstrom": 2.649}}, "Se": {"As": {"number": 1.599, "median_distance_angstrom": 2.426}, "In": {"number": 0.529, "median_distance_angstrom": 2.649}, "Se": {"number": 0.029, "median_distance_angstrom": 2.36}}}, "spectrum": {"note": "Near and below the gap it includes the defect states that so fast a quench leaves.", "photon_energy_ev": [0.5, 1.0, 1.5, 2.0, 2.5, 3.0, 3.5, 4.0, 4.5], "epsilon_2": [0.0, 0.0, 0.25, 1.879, 4.954, 7.54, 9.251, 9.991, 10.027]}, "notes_on_the_results": {"remarks": ["HSE06's highest filled and lowest empty levels at Γ, which may be a defect's, lie 1.35, 1.59, 1.49, 1.72 eV apart in the cells. It puts the six levels on each side of the gap 0.49 eV further apart, on average, than r²SCAN does.", "The cells' own indices are 2.922, 2.887, 2.858, 2.828, and those cells' mean density is 4.598 g/cm³."]}, "run_times": ["melt and quench on a learned NEP in LAMMPS, and an anneal on PET-MAD-S 1.6, 6 runs (98 to 102 atoms): 1,173 to 1,727 s each on 4 vCPUs (AMD EPYC).", "r²SCAN+rVV10 relaxation in VASP, 6 runs (98 to 102 atoms): 370 to 1,596 s each on 16 vCPUs (AMD EPYC, Intel Xeon).", "r²SCAN response to a field in VASP, 4 runs (98 to 102 atoms): 1,852 to 2,318 s each on 16 vCPUs (AMD EPYC).", "r²SCAN+rVV10 force constants in VASP, 4 runs (98 to 102 atoms): 454 to 1,178 s each on 16 vCPUs (AMD EPYC, Intel Xeon).", "r²SCAN+rVV10 elastic constants in VASP, 6 runs (98 to 102 atoms): 472 to 1,207 s each on 16 vCPUs (AMD EPYC, Intel Xeon).", "HSE06 levels in VASP, 4 runs (98 to 102 atoms): 189 to 300 s each on 16 vCPUs (AMD EPYC, Intel Xeon).", "r²SCAN optical spectrum in VASP, 4 runs (98 to 102 atoms): 477 to 666 s each on 16 vCPUs (AMD EPYC)."]}